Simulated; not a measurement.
{"fragment": "H", "formula": "H", "face": "Ru(10-15)", "about": "Part of a network of reactions for the thermal atomic layer deposition of Ru on itself. The slab was cut from the crystal at rev-vdW-DF2's lattice (a = 2.711, c = 4.276 Å), and is 7.2 Å thick, with its lowest 50% of atoms held. It has narrow (0001) terraces, between steps of both close-packed sorts. In rev-vdW-DF2's tests of this slab with Cl, CO and an adatom, a finer k-mesh than the energies' moved an energy of adsorption by up to 0.01 eV (0.6%), a wider cell (where the site was the same) by 0.01 eV (0.6%), and more held layers by 0.13 eV (7.0%), where the percentages are of those energies' mean size.", "method": "Plane-wave PAW DFT. rev-vdW-DF2 made the structures and vibrations, from starts that learned potentials proposed, and r²SCAN+rVV10, optB88-vdW and RPBE are single points on those structures. optB88-vdW is close kin to rev-vdW-DF2, so their agreement shows little, and RPBE has no dispersion, so it binds large fragments too weakly. A star marks what is adsorbed. Each fragment is alone in its cell on a clean face, where a film that grows is crowded and rough. Energies are electronic, with no zero-point energy unless they say so. The slab is Ru80, with its lowest 40 atoms held, in a cell of 1.35 nm² by 22.5 Å, with a dipole correction. Its k-mesh is 2×2 shifted for structures and 3×3 for energies, which are extrapolated from a Gaussian smearing of 0.2 eV. Each energy had a search for lower electronic states. rev-vdW-DF2's also tested for a magnet, and the other methods have spin only where it found one. Free molecules and solids were relaxed in rev-vdW-DF2 too, in cells and meshes of their own, and each method has one cutoff for them and the slab. Atoms count as bonded within 1.22 times the sum of their covalent radii plus 0.1 Å, and hollows of different stacking aren't told apart. Wavenumbers are with the slab held still, so by the reduced mass the stretch of a bond to one of its atoms is too low, by up to about half where that atom is much the lighter.", "search": "The learned potential PET-MAD relaxed 32 starts, which were made by docking it at random sites. Another learned potential relaxed 48 more starts. DFT relaxed 4 of the proposed structures.", "known_errors": ["Against 9 binding energies of H, O and small molecules on Ru, Rh and Ir, derived from measurements, the mean absolute error was 0.33 eV (29% of the mean size) in rev-vdW-DF2, 0.49 (43%) in r²SCAN+rVV10, 0.33 (29%) in optB88-vdW and 0.29 (25%) in RPBE. In rev-vdW-DF2, all of them were too strong. RPBE's error is mostly that of NH₃ and two alkanes, which it binds too weakly or not at all. In rev-vdW-DF2, 7 differences between them of over 0.2 eV (0.61 on average) were 25% off, and 100% had the right sign. So rev-vdW-DF2 missed our pass mark (0.2 eV and 25%, with differences under 50% off and 85% right in sign). Trends between faces are barely tested. No measured case had a halogen, a precursor or a large ligand, or was on Mo or a compound.", "A random 75 early fragments were searched again, about three times as hard and from another seed. In rev-vdW-DF2 that found a state over 0.1 eV lower (3% of a mean formation energy) in 6 of them, by at most 0.8 eV. The larger ones among them had had about 50 to 65 starts on PET-MAD, where later ones have 112."], "formation_energy_eV": {"reaction": "0.5 H2(g) → H*", "rev-vdW-DF2": -0.64, "r²SCAN+rVV10": -0.76, "optB88-vdW": -0.61, "RPBE": -0.53, "range": "0.23 eV, 36% of their mean size (0.15 eV without RPBE)", "signs": "agree"}, "in_rev-vdW-DF2": {"bonded": "H to 2 Ru", "bonds_to_the_slab_Å": {"H1–Ru(s)": [1.82, 1.82]}, "bader_charge_e": -0.28, "work_function_eV": {"clean": 4.87, "with_it": 4.97}, "d_band_centre_of_the_bonded_atoms_when_clean_eV": -1.32, "largest_move_of_a_slab_atom_Å": 0.05, "wavenumbers_cm-1": "319 1012 1297", "poses_and_their_eV_above_it_on_the_structures_mesh": [["H to 3 Ru", 0.0], ["H to 2 Ru", 0.0], ["H to 3 Ru", 0.09]], "structure_Å": "H1 0.00 0.00 1.07; Ru(s) 0.21 1.36 -0.12; Ru(s) 0.50 -1.28 -0.12"}, "run_times": ["a search for a fragment's poses with the learned potential PET-MAD (81 atoms): 66 s on 16 vCPUs (AMD EPYC).", "relaxations with a learned potential, and not DFT (81 atoms): 3 s on one shared H100.", "rev-vdW-DF2 relaxation of a slab, 5 runs (80 to 81 atoms): 45 to 201 s each on 16 vCPUs (AMD EPYC, Intel Xeon).", "rev-vdW-DF2 single point on a slab, with a search for lower electronic states, 4 runs (80 to 81 atoms): 29 to 893 s each on 16 vCPUs (AMD EPYC, Intel Xeon).", "r²SCAN+rVV10 single point on a slab, with a search for lower electronic states, 2 runs (80 to 81 atoms): 156 to 187 s each on 16 vCPUs (AMD EPYC).", "optB88-vdW single point on a slab, with a search for lower electronic states, 2 runs (80 to 81 atoms): 52 to 54 s each on 16 vCPUs (AMD EPYC, Intel Xeon).", "RPBE single point on a slab, with a search for lower electronic states, 2 runs (80 to 81 atoms): 37 to 78 s each on 16 vCPUs (AMD EPYC).", "rev-vdW-DF2 force constants of an adsorbate by finite differences in the DFT code (81 atoms): 99 s on 16 vCPUs (AMD EPYC)."]}